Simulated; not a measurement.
{"formula": "VAuAl", "space_group": "P4/nmm", "property": "orbital make-up of the electronic states", "method": {"name": "r²SCAN, with Löwdin's projections of the states", "program": "our DFT code", "known_error": "In our tests on 61 crystals, our DFT code and VASP agreed within 0.05 eV on a centre and 1 point on a share nine times in ten, but another choice of orbitals often changes a share by 10 to 60% of itself, and typically moves a centre by 0.1 eV, or by 0.3 for an early metal's d and 0.7 for a metal's p."}, "notes": ["Our DFT code projects the states on free atoms' orbitals, made orthogonal by Löwdin's method, and our own script averages over energy, so counts and shares are approximate.", "A shell's centre is the mean energy of the middle 80% of its filled states, over all its element's atoms, and its marks are the means around their 10% and 90% points. Its count includes its share of the bonds, so a formally empty shell has one too.", "Energies are from the Fermi level, and states are counted down to −12 eV, or −17 for V 3d and Al 3p. A shell may have gaps between its marks, so its centre is a mean and needn't be a level. Weight in a distant band can pull a mark far out, and the centre too.", "Densities of states are of both spins, and are converged to about 5%, except beside narrow peaks and in dips. Those at the Fermi level are averaged over about 0.1 eV, so beside a steep edge they take in its tail.", "The rest of the states lies in shells that aren't named, such as most elements' outer s, or in no orbital, as between the atoms. Most metals' empty p shells aren't projected on, so their neighbours' counts and shares take in part of that weight.", "These states are calculated without spin–orbit coupling, which would split Au 5d."], "caution": "The crystal's structure or ground state is in some doubt; see the notes after the results.", "structure": {"origin_choice": 2, "cell": {"a": 3.202, "c": 8.977}, "sites": [["V", "2c", 0.25, 0.25, 0.0625], ["Au", "2c", 0.25, 0.25, 0.3878], ["Al", "2c", 0.25, 0.25, 0.7635]], "relaxed_in": "r²SCAN", "starting_structure": "a calculated one from the Alexandria database"}, "values": {"filled_shells": {"V 3d": {"electrons_per_atom": 4.0, "centre_eV": -1.42, "lower_mark_eV": -3.3, "upper_mark_eV": -0.4}, "Au 5d": {"electrons_per_atom": 9.6, "centre_eV": -5.26, "lower_mark_eV": -6.9, "upper_mark_eV": -3.4}, "Al 3p": {"electrons_per_atom": 2.4, "centre_eV": -3.83, "lower_mark_eV": -7.7, "upper_mark_eV": -0.7}}, "states_at_the_fermi_level_per_eV_per_atom": 0.48, "mean_states_per_eV_per_atom_in_ranges_from_the_fermi_level": {"−1.5 to 0 eV": 0.8, "−0.3 to 0 eV": 0.56, "0 to 0.3 eV": 0.46, "0 to 1.5 eV": 0.38}, "shares_at_the_fermi_level_percent": {"V 3d": 65, "Al 3p": 17, "Au 5d": 5, "the rest": 13}, "states_at_the_fermi_level_per_eV_per_atom_of_its_element": {"V 3d": 0.94, "Au 5d": 0.076, "Al 3p": 0.24}}, "ground_state": {"method": "r²SCAN", "program": "our DFT code", "energy_above_hull_meV_per_atom": 67, "magnetic_order": "antiferromagnetic"}, "notes_on_the_results": {"notes": ["Within 1.5 eV of the Fermi level the density of states, per eV and atom and averaged over about 0.1 eV, is highest (1.11) at −0.90 eV. It stays above half of that from −1.48 to −0.18 eV. Within 1.5 eV of the Fermi level it is lowest (0.16) at +0.85 eV.", "The remaining notes are on the crystal's structure and ground state.", "The crystal lies 67 meV per atom above another structure of this formula, one from our own calculations in space group P6_3/mmc.", "Only some starts reach its moments, and DFT often gives such a metal moments that the real one lacks, so this one's may not be real.", "A further run with spin–orbit coupling ended with markedly other moments than the ground state's, which may or may not be the coupling's doing."]}, "run_times": {"this_property": ["Our DFT code, r²SCAN single point with density of states, 4 runs (6 atoms, 3,200-point k-mesh for the density of states, spin-polarised): from 35 s (484 k-points) to 83 s (1,734 k-points) on 16 vCPUs (AMD EPYC), summing to 3.9 min."]}}